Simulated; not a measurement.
{"material": "amorphous As₂₃Te₇₇", "nominal_atomic_percent": {"As": 23.0, "Te": 77.0}, "how_its_cells_were_made": "A learned potential (a NEP) cooled 6 melts of about 100 atoms (starting temperature 1200 K) at 0.7 to 2.1 K/ps, under 0.3 GPa, and another, PET-MAD, annealed them. VASP, in r²SCAN+rVV10 without spin, then relaxed each glass's atoms and volume at 0 K. The melts were cooled under a load, which was chosen to bring six trial glasses near their measured densities. So fast a quench leaves more disorder than a real glass has, and the composition may really crystallise or unmix.", "cell": "Number 1 of 6. One cell's values scatter about the glass's.", "atoms_in_the_cell": {"As": 22, "Te": 75}, "structure": {"method": "A learned potential's quench, last relaxed in r²SCAN+rVV10 by our DFT code.", "cubic_cell_side_angstrom": 15.037, "positions_angstrom": {"As": [[13.31, 13.16, 8.46], [5.01, 10.22, 10.23], [12.46, 0.43, 8.02], [8.36, 12.54, 3.75], [2.44, 6.3, 14.12], [1.55, 9.95, 12.91], [14.87, 13.26, 6.51], [14.5, 2.53, 3.18], [12.85, 2.93, 12.06], [1.22, 4.11, 3.89], [12.51, 5.31, 3.02], [13.89, 0.76, 12.85], [9.68, 14.55, 3.11], [6.08, 12.21, 9.1], [3.39, 12.29, 1.05], [0.16, 6.58, 1.96], [10.29, 11.17, 4.55], [5.93, 0.43, 2.86], [14.71, 7.64, 5.84], [10.83, 1.2, 9.72], [7.65, 7.56, 12.44], [10.49, 9.48, 10.66]], "Te": [[0.07, 7.35, 8.43], [3.73, 13.4, 8.74], [3.83, 10.94, 13.79], [10.6, 3.54, 2.82], [8.14, 12.01, 12.31], [5.39, 1.07, 13.88], [6.57, 4.03, 11.01], [1.29, 1.69, 13.78], [9.98, 5.58, 13.57], [3.86, 4.42, 11.12], [13.37, 4.21, 7.1], [9.08, 9.54, 13.42], [12.99, 1.98, 5.41], [7.33, 8.19, 3.67], [9.32, 1.36, 12.74], [0.01, 4.35, 12.33], [13.15, 13.89, 4.52], [7.17, 3.25, 13.68], [0.24, 12.7, 13.96], [10.94, 13.36, 6.17], [6.9, 2.44, 4.2], [0.88, 11.77, 1.6], [6.77, 8.29, 10.04], [4.31, 1.86, 1.29], [11.11, 13.4, 0.13], [8.71, 5.04, 1.49], [9.17, 10.31, 6.83], [13.32, 9.07, 2.93], [5.58, 8.83, 6.54], [6.34, 7.85, 14.71], [7.31, 14.92, 11.2], [3.47, 9.37, 8.28], [12.94, 0.45, 0.32], [14.16, 10.06, 9.04], [1.73, 8.24, 0.66], [13.89, 10.14, 5.46], [1.05, 4.74, 7.16], [9.61, 9.19, 2.35], [11.36, 6.13, 11.08], [7.98, 0.19, 1.21], [5.15, 0.11, 7.09], [12.88, 6.47, 0.64], [12.36, 10.94, 14.7], [8.09, 11.42, 1.38], [1.06, 0.53, 6.87], [4.42, 10.84, 3.03], [0.21, 13.94, 10.12], [2.47, 14.2, 13.23], [3.51, 2.86, 4.32], [8.65, 5.84, 4.55], [6.57, 4.4, 7.69], [4.62, 5.48, 3.95], [3.71, 2.37, 7.88], [2.59, 14.82, 4.61], [11.49, 8.94, 8.16], [11.36, 14.55, 11.63], [0.54, 0.19, 2.66], [2.03, 10.77, 4.5], [11.32, 7.36, 4.22], [4.43, 5.98, 6.68], [2.71, 7.71, 11.9], [6.39, 11.6, 6.54], [3.04, 1.83, 10.53], [8.79, 0.75, 5.31], [8.69, 6.14, 7.41], [13.74, 6.91, 12.14], [11.44, 3.22, 14.32], [14.42, 1.62, 9.34], [8.53, 0.26, 8.73], [4.82, 5.63, 0.1], [9.39, 11.73, 9.81], [12.74, 10.45, 11.9], [2.06, 7.97, 4.77], [1.24, 4.25, 1.19], [1.54, 11.08, 10.44]]}}, "density": {"method": "The volume that VASP's r²SCAN+rVV10 gave after the learned potential's quench.", "known_error": "It was about 4% under the measured density in 32 chalcogenide glasses and films.", "g_per_cm3": 5.48}, "thermal_conductivity": {"method": "Calculated by the harmonic theory of Allen and Feldman, in r²SCAN+rVV10 without spin, by our plane-wave PAW DFT code. That relaxed the cell's atoms again at its volume, to 0.003 eV/Å, and found its force constants by perturbation theory, at 300 eV and Γ. They were interpolated to 4×4×4 wavevectors. The long-ranged forces of the Born charges are left out in this cell, where the filled and empty levels at that k-point, which may be a defect's, lie within 0.5 eV, and the levels there are smeared by 0.05 eV. A mode's diffusivity sums its couplings to the others by the heat flux, and we gave that sum's delta function a Gaussian's standard deviation of 0.28 meV, which is four spacings of the lower half of the modes. The modes have Bose–Einstein statistics, and the structure is frozen at every temperature. Anharmonicity, the long free paths of sound waves, any electrons' heat and a film's interfaces are left out.", "known_error": "It usually reads low, and it failed its check on changes. For about 35 chalcogenide glasses and films at room temperature, it gave a median of about 0.75 of the measured value, and 0.6 to 1.15 for eight in ten. Most bulk selenides read about 0.7, as did Ge₂Sb₂Te₅, the best-measured film, while one laboratory's films and two Te-rich glasses mostly read high. It followed the changes among bulk Ge–Ga–Se glasses, but among like tellurides it did worse than assuming none. Other temperatures are unchecked, and many such glasses soften or crystallise below 600 K.", "cautions": ["Some of these results are doubtful; see the notes after them."], "at_300_k_w_per_m_k": 0.123, "along_x_y_and_z_at_300_k_w_per_m_k": [0.116, 0.128, 0.126], "by_temperature_w_per_m_k": {"100 K": 0.117, "150 K": 0.121, "200 K": 0.122, "250 K": 0.123, "300 K": 0.123, "400 K": 0.123, "500 K": 0.124, "600 K": 0.124}, "notes_on_the_results": {"cautions": ["In this cell, some interpolated modes away from Γ are imaginary, and are left out."]}}, "notes_on_the_results": {"remarks": ["1 of the 6 melts showed Bragg peaks at first, and ended amorphous only when cooled again, faster."]}, "run_times": ["r²SCAN+rVV10 relaxation, perturbation theory and Allen–Feldman sums in our DFT code (97 atoms): 1,977 s on 16 vCPUs (AMD EPYC)."]}